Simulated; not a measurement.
{"title": "On fluorinated wurtzite ZnO(10-10), with 11.9 F per nm², Ga(CH₃)₃ hands one CH₃ to one Zn atom, and leaves with one of the surface's halogen atoms", "sort": "barrier of a ligand exchange", "process": "A model of a step in thermal atomic layer etching. Materials and reagents are varied systematically, so this pair needn't be a known or workable etch.", "equation": "F* + Ga(CH₃)₃ → CH₃* + GaF(CH₃)₂", "notation": "A star marks what is bound to the surface. Each gas is the one written molecule, though some would condense or form dimers, as those of Al and Ga do strongly.", "surface": "fluorinated wurtzite ZnO(10-10), with 11.9 F per nm². The reacting atom is one of the top Zn atoms, chosen for its bonds to F. It starts with 4 F and 1 O as neighbours, of which no F is terminal. Only paths that hand the ligand to that atom were searched.", "series": [{"series": "On fluorides and fluorinated surfaces, Ga(CH₃)₃ hands one CH₃ to a metal atom, and leaves with one of the surface's halogen atoms", "what_changes": "the surface", "here": "fluorinated wurtzite ZnO(10-10), with 11.9 F per nm²"}, {"series": "On fluorinated wurtzite ZnO(10-10), with 11.9 F per nm², a reagent hands one CH₃ to one Zn atom, and leaves with one of the surface's halogen atoms", "what_changes": "the reagent", "here": "Ga(CH₃)₃"}, {"series": "On fluorinated wurtzite ZnO(10-10), with 11.9 F per nm², M(CH₃)₃ hands one CH₃ to one Zn atom, and leaves with one of the surface's halogen atoms", "what_changes": "the central atom M", "here": "Ga"}, {"series": "On fluorinated wurtzite ZnO(10-10), with 11.9 F per nm², GaL₃ hands one L to one Zn atom, and leaves with one of the surface's halogen atoms", "what_changes": "the ligand L", "here": "CH₃"}], "method": {"slab": "The slab was cut from the bulk crystal, with 4 bilayers, of which the lowest 2 are held. Some of the top layer's O were each exchanged for two F, at places that were sought with the learned potential PET-MAD and ranked in r²SCAN+rVV10. That layer is an oxyfluoride, with about a quarter of the F below the surface. Its back has the same ending, which is held too. For this record DFT relaxed all but the 72 held atoms of the slab's 144 (Zn₆₄O₄₈F₃₂), in a periodic cell of 12.23 by 12.23 Å at 116° (1.34 nm²) that is 30 Å high.", "dft": "Plane-wave PAW DFT, with a cutoff of 570 eV (around which the plane waves fade out), the Γ point alone, Gaussian smearing of 0.02 eV and a dipole correction. Each gas is one molecule in a box, at the same cutoff. Structures were converged on r²SCAN+rVV10's own forces, to 0.03 eV/Å unless a doubt says otherwise, by our optimiser, in which a learned potential only chooses the next point. Each energy is then a single point with a search for lower electronic states, magnetic ones included. The values in HSE06-D3(BJ), rev-vdW-DF2 and RPBE are such single points on r²SCAN+rVV10's structures, and not those methods' own minima or saddles. RPBE has no dispersion term, so can put a state that dispersion binds, as it does a large adsorbed molecule, far too high.", "search": "Paths were searched with the potential PET-MAD (PET-MAD-S 1.6, learned from r²SCAN without spin), with D3(BJ) added. From 48 choices of reacting atoms it relaxed 205 poses with the bonds half made, tried to climb from 39 of them to saddles, and drove the bonds from 20 other starts, and found 16 paths, repeats included. The choices were of these sorts: Ga goes to a bridging F of the same Zn atom; Ga goes to a bridging F that isn't bonded to that Zn atom. 2 of the lowest paths were then tried in DFT. The record gives one that runs downhill from the gas if there is one, and otherwise the lowest, preferring those without side reactions. Each saddle has a negative curvature in DFT, and was followed down on both sides. A lower path, or another reaction altogether, may exist. Any barrier between the gas and the path's start wasn't searched for in DFT. Where a path's products lie above its saddle, it was ranked mostly by their energy in the potential. The potential also searched for deeper bound states, from about 30 starts in which the ligand had already passed. DFT relaxed the adsorbed complex from a given start, which came from a separate calculation of this gas's adsorption anywhere on this face.", "zero_point_terms": "They are harmonic, from the vibrations of 17 atoms at and around the reacting bonds, with all the others held. None is given for a value whose free molecule isn't wholly among those atoms.", "warnings": "The optimiser's points go through the program's interface for dynamics, which can warn of a trajectory's energy whenever the search jumps to an unrelated structure. A real change of electronic state at a given structure shows against its single point, and is then listed as a doubt."}, "known_errors": ["This sort missed our check against the temperatures at which chlorosilanes begin to exchange Cl for F on fluoride powders, which tests only an order. Over 14 cases, the path's highest point over the free reagent in r²SCAN+rVV10 put 16 of 22 like pairs (73%) in the measured order, where the mark was 75% and chance gives 50%. No other reagent or sort of surface was tested. Si(CH₃)₄, which doesn't react, lay above SiCl₄ on 5 of the 5 fluorides that have both values, where the mark was 5 of 6. No single step's measured barrier was found.", "A search with twice the effort and another seed led DFT to a highest saddle or a product over 0.1 eV lower in 8 of 28 repeated cases (by up to 1.19 eV), and to another sort of outcome in 3. On bare oxides alone, it found a lower one in 4 of 7. A finer k-mesh changed 14 cases' energies by 0.003 eV on average (0.4% of their mean size), and by at most 0.01.", "Molecules and crystals passed our check of the changes between like cases, against measured or tabulated enthalpies, which include the vibrations that these energies lack. r²SCAN+rVV10's mean errors, with their shares of the enthalpies' mean size, were 0.17 eV (5%) for 19 sublimations of halides, 0.10 eV (9%) for 13 gaseous dimers and adducts, 0.31 eV (33%) for 9 gas reactions that each exchange two to four F for Cl (half of it from InF₃ alone) and 0.33 eV (35%) for 4 reactions that form gaseous acetylacetonates. In the first two groups its values mostly lie above the enthalpies. On r²SCAN+rVV10's structures the four shares were 4, 8, 50 and 52% in HSE06-D3(BJ); 11, 10, 39 and 46% in rev-vdW-DF2; 43, 42, 41 and 53% in RPBE; 4, 5, 35 and 24% in ωB97M-V.", "Energies are electronic ones, extrapolated to no smearing, with no zero-point, thermal or entropy terms and no spin–orbit coupling. They hold for this slab and coverage, and the slab's size wasn't varied for this case."], "doubts": ["Some of these results are doubtful; see the notes after them."], "reacting_bonds": {"site_and_mechanism": "Ga goes to a bridging F of the same Zn atom", "bonds_to_form": ["C146–Zn131", "Ga145–F139"], "bonds_to_break": ["Ga145–C146"], "bonds_free_to_break_or_stay": ["F139–Zn131", "F139–Zn136"]}, "outcome": "One saddle was found on the path. This path's largest rise is from the path's end to the products apart. Off this path, a larger rise is the leaving molecule's desorption (with any later settling of the surface), after the exchange, from the most strongly bound state that a separate search found.", "values": [{"quantity": "barrier", "definition": "The energy of the saddle less that of the adsorbed complex. The path itself starts 0.40 eV above the latter, and no barrier between those two was calculated.", "eV": {"r²SCAN+rVV10": 0.42, "HSE06-D3(BJ)": 0.45, "rev-vdW-DF2": 0.51, "RPBE": 0.9}, "agreement": "The slab's 3 methods with dispersion span 0.09 eV, or 21% of r²SCAN+rVV10's value.", "zero_point_term_to_add_eV": {"r²SCAN+rVV10": -0.01}}, {"quantity": "saddle's energy from the gas", "definition": "The energy of the saddle less that of the reactants apart. It's negative where the saddle lies below the gas's level.", "eV": {"r²SCAN+rVV10": -0.63, "HSE06-D3(BJ)": -0.5, "rev-vdW-DF2": -0.42, "RPBE": 0.63}, "agreement": "The slab's 3 methods with dispersion agree on the sign, and span 0.21 eV, or 33% of r²SCAN+rVV10's value. RPBE, without dispersion, has the opposite sign to r²SCAN+rVV10."}, {"quantity": "reverse barrier", "definition": "The energy of the saddle less that of the path's end.", "eV": {"r²SCAN+rVV10": 0.66, "HSE06-D3(BJ)": 0.59, "rev-vdW-DF2": 0.58, "RPBE": 0.45}, "agreement": "The slab's 3 methods with dispersion span 0.08 eV, or 12% of r²SCAN+rVV10's value.", "zero_point_term_to_add_eV": {"r²SCAN+rVV10": -0.03}}, {"quantity": "largest rise", "definition": "Each method's own largest rise from one state to a later one, between the reactants and the products, among the path's states that it calculated. In r²SCAN+rVV10 it's from the path's end to the products apart.", "eV": {"r²SCAN+rVV10": 1.52, "HSE06-D3(BJ)": 1.34, "rev-vdW-DF2": 1.15, "RPBE": 0.9}, "agreement": "The slab's 3 methods with dispersion span 0.37 eV, or 24% of r²SCAN+rVV10's value."}, {"quantity": "adsorption energy", "definition": "The energy of the adsorbed complex less that of the reactants apart. It's negative where the gas binds. That state is a chemically bound adduct, with Ga145–F144 formed.", "eV": {"r²SCAN+rVV10": -1.06, "HSE06-D3(BJ)": -0.95, "rev-vdW-DF2": -0.93, "RPBE": -0.27}, "agreement": "The slab's 3 methods with dispersion agree on the sign, and span 0.13 eV, or 12% of r²SCAN+rVV10's value. RPBE, without dispersion, has the same sign as r²SCAN+rVV10."}, {"quantity": "reaction energy", "definition": "The energy of the products apart less that of the reactants apart. It's negative where the step releases energy. The surface after was relaxed from this path's end, and may not be in its lowest form.", "eV": {"r²SCAN+rVV10": 0.23, "HSE06-D3(BJ)": 0.26, "rev-vdW-DF2": 0.14, "RPBE": 0.34}, "agreement": "The slab's 3 methods with dispersion agree on the sign, and span 0.12 eV, or 52% of r²SCAN+rVV10's value. RPBE, without dispersion, has the same sign as r²SCAN+rVV10."}, {"quantity": "reaction energy before anything leaves", "definition": "The energy of the path's end less that of the reactants apart.", "eV": {"r²SCAN+rVV10": -1.29, "HSE06-D3(BJ)": -1.08, "rev-vdW-DF2": -1.01, "RPBE": 0.18}, "agreement": "The slab's 3 methods with dispersion agree on the sign, and span 0.28 eV, or 22% of r²SCAN+rVV10's value. RPBE, without dispersion, has the opposite sign to r²SCAN+rVV10."}, {"quantity": "desorption energy of what leaves", "definition": "The energy of the products apart less that of the path's end. It includes the surface's relaxation afterwards, and no barrier to it was searched for.", "eV": {"r²SCAN+rVV10": 1.52, "HSE06-D3(BJ)": 1.34, "rev-vdW-DF2": 1.15, "RPBE": 0.16}, "agreement": "The slab's 3 methods with dispersion agree on the sign, and span 0.37 eV, or 24% of r²SCAN+rVV10's value. RPBE, without dispersion, has the same sign as r²SCAN+rVV10."}, {"quantity": "reaction energy once the surface has settled", "definition": "The same equation's energy, with the surface after in the lowest form that a separate search found for the ligand on that atom. It was relaxed by DFT, at a cutoff of 570 eV throughout, and no path to it was calculated. This record's doubts don't cover that form. In that form the metal atom has moved by 4.5 Å, and the value includes that. In that form, 1 of the surface's own O has changed site. That state's energy includes this, on which the methods can differ much.", "eV": {"r²SCAN+rVV10": -0.12, "rev-vdW-DF2": -0.23, "RPBE": -0.23, "HSE06-D3(BJ)": -0.04}, "agreement": "The slab's 3 methods with dispersion agree on the sign, and span 0.19 eV, or 158% of r²SCAN+rVV10's value. RPBE, without dispersion, has the same sign as r²SCAN+rVV10."}, {"quantity": "energy of the deepest bound state that a separate search found", "definition": "From the reactants apart. The potential proposed it, and DFT relaxed it. The way into it wasn't calculated. In it the exchange is done, and the molecule that is to leave is still adsorbed. It has the bonds Zn115–F139 2.21, Zn131–C146 1.95, Zn132–F139 2.10, F139–Ga145 1.95, F144–Ga145 2.02, Ga145–C150 1.94 and Ga145–C154 1.93 Å.", "eV": {"r²SCAN+rVV10": -1.62, "HSE06-D3(BJ)": -1.36, "rev-vdW-DF2": -1.26, "RPBE": 0.13}, "agreement": "The slab's 3 methods with dispersion agree on the sign, and span 0.36 eV, or 22% of r²SCAN+rVV10's value. RPBE, without dispersion, has the opposite sign to r²SCAN+rVV10."}, {"quantity": "rise from that state", "definition": "The energy of the leaving gas and the surface after the step, less that state's. It is the leaving molecule's desorption (with any later settling of the surface), after the exchange, from the most strongly bound state that a separate search found. It matters only if the molecule reaches that state. The other values count from the path's own states.", "eV": {"r²SCAN+rVV10": 1.85, "HSE06-D3(BJ)": 1.62, "rev-vdW-DF2": 1.4, "RPBE": 0.21}, "agreement": "The slab's 3 methods with dispersion span 0.45 eV, or 24% of r²SCAN+rVV10's value."}], "rate_constants": {"about": "log₁₀ of rates in s⁻¹ over one saddle at one site, by harmonic transition-state theory. Each takes its method's energies, and r²SCAN+rVV10's quantum vibrations of the atoms that the zero-point terms cover, with those under 50 cm⁻¹ raised to that. The spread is that of the methods with dispersion. It isn't the whole error, since tunnelling, other paths, anharmonic motion and the other atoms' entropy are left out. None is given where a barrier is too low for the theory, or from a molecule that the method binds by under 3kT. They haven't been checked against measurements, and aren't rates of growth or etching.", "tables": [{"of": "From the adsorbed complex over the saddle. The molecule can desorb instead, so this doesn't rank gases by how readily they react. The products lie above this saddle, so the whole step can be far slower.", "rates": [{"celsius": 150, "log10_per_second": {"r²SCAN+rVV10": 7.2, "HSE06-D3(BJ)": 6.8, "rev-vdW-DF2": 6.2, "RPBE": 1.5}, "spread_in_decades": 1.0}, {"celsius": 250, "log10_per_second": {"r²SCAN+rVV10": 8.1, "HSE06-D3(BJ)": 7.8, "rev-vdW-DF2": 7.3, "RPBE": 3.5}, "spread_in_decades": 0.8}, {"celsius": 350, "log10_per_second": {"r²SCAN+rVV10": 8.8, "HSE06-D3(BJ)": 8.5, "rev-vdW-DF2": 8.1, "RPBE": 4.9}, "spread_in_decades": 0.7}]}, {"of": "Backwards from the path's end over the saddle. The molecule can desorb instead, so this doesn't rank gases by how readily they react.", "rates": [{"celsius": 150, "log10_per_second": {"r²SCAN+rVV10": 5.2, "HSE06-D3(BJ)": 6.0, "rev-vdW-DF2": 6.0, "RPBE": 7.6}, "spread_in_decades": 0.8}, {"celsius": 250, "log10_per_second": {"r²SCAN+rVV10": 6.6, "HSE06-D3(BJ)": 7.3, "rev-vdW-DF2": 7.3, "RPBE": 8.6}, "spread_in_decades": 0.7}, {"celsius": 350, "log10_per_second": {"r²SCAN+rVV10": 7.6, "HSE06-D3(BJ)": 8.2, "rev-vdW-DF2": 8.2, "RPBE": null}, "spread_in_decades": 0.6}]}]}, "notes": ["The potential also found a route to the products apart with no saddle, whose top it puts at +0.0 eV, so the gas may be able to leave without crossing this one.", "The bond Ga145–F139 is already made at the path's start, so the reagent is chemically bound there, and any barrier to that bond's forming is unknown."], "states": {"about": "All of these are r²SCAN+rVV10's, unless a key names another method. An atom's number is its place in the cell, and a bonded neighbour is any atom within about 1.3 times the sum of the covalent radii, which at a saddle can be a mere contact. Energies count from the surface before the step, with any arriving gas far away. An imaginary wavenumber is from DFT's curvature along a direction that the optimiser's model gave, so its size is a lower limit. Stiff vibrations are the harmonic ones above 1300 cm⁻¹, of the atoms around the reacting bonds alone. A slab's gap and edges are those of the whole thin slab at its k-points, surface states and underside included, so they aren't the material's own. Where a molecule has no bound empty level, its LUMO is a state of its box. The dipole is the whole cell's, and is positive where its positive end is on top.", "in_order": [{"state": "the surface before the step", "is": "a minimum", "lengths_Å": {"F139–Zn131": 1.92, "F139–Zn136": 1.95}, "bonded_neighbours_Å": {"Zn131": "F139 1.92, F144 1.94, F122 2.08, F107 2.23, O117 2.01", "Zn136": "O128 1.90, O120 2.09, F141 1.94, F139 1.95", "F139": "Zn131 1.92, Zn136 1.95"}, "bader_charges_e": {"Zn131": 1.46, "Zn136": 1.41, "F139": -0.74}, "gap_eV": {"r²SCAN+rVV10": 1.79, "HSE06-D3(BJ)": 3.08}, "band_edges_from_the_vacuum_eV": {"r²SCAN+rVV10": {"highest_filled": -7.93, "lowest_empty": -6.14}, "HSE06-D3(BJ)": {"highest_filled": -8.88, "lowest_empty": -5.8}}, "dipole_e_Å": -0.04}, {"state": "the arriving gas", "is": "a molecule of GaC₃H₉", "lengths_Å": {"Ga145–C146": 1.96}, "stiff_vibrations_per_cm": [1449, 1453, 3021, 3087, 3118], "bonded_neighbours_Å": {"Ga145": "C146 1.96, C154 1.96, C150 1.96", "C146": "H147 1.09, H148 1.09, H149 1.09, Ga145 1.96"}, "bader_charges_e": {"Ga145": 1.31, "C146": -0.41}, "homo_lumo_gap_eV": {"r²SCAN+rVV10": 5.43, "HSE06-D3(BJ)": 6.16}}, {"state": "the adsorbed complex", "is": "a minimum off the path, the lowest that was found with the gas whole, which may lie at another site", "energy_eV": -1.06, "lengths_Å": {"Ga145–C146": 1.93, "C150–Zn133": 2.0, "Ga145–F144": 1.98}, "stiff_vibrations_per_cm": [1451, 1460, 3030, 3109, 3125], "bonded_neighbours_Å": {"Zn133": "O125 1.90, F138 1.97, F144 2.22, C150 2.00", "F144": "Ga145 1.98, Zn131 2.05, Zn133 2.22", "Ga145": "C146 1.93, C154 1.94, C150 2.35, F144 1.98", "C146": "H147 1.09, H149 1.09, H148 1.09, Ga145 1.93", "C150": "H153 1.09, H151 1.10, H152 1.10, Zn133 2.00, Ga145 2.35"}, "bader_charges_e": {"Zn133": 1.24, "F144": -0.79, "Ga145": 1.42, "C146": -0.43, "C150": -0.5, "sum over the atoms from the gas": 0.32}, "gap_eV": {"r²SCAN+rVV10": 1.74, "HSE06-D3(BJ)": 3.02}, "dipole_e_Å": 0.78, "other_bonds_since_the_reactants": "Zn133–C150 and F144–Ga145 formed, and O117–Zn133 parted"}, {"state": "the path's start", "is": "a minimum", "energy_eV": -0.66, "lengths_Å": {"C146–Zn131": 2.13, "Ga145–F139": 2.01, "Ga145–C146": 2.21, "F139–Zn131": 2.19, "F139–Zn136": 1.96}}, {"state": "the saddle", "is": "a saddle", "energy_eV": -0.63, "lengths_Å": {"C146–Zn131": 2.01, "Ga145–F139": 1.94, "Ga145–C146": 2.46, "F139–Zn131": 2.4, "F139–Zn136": 1.96}, "angles_deg": {"Ga145–C146–Zn131": 86, "F139–Zn131–C146": 86, "C146–Ga145–F139": 86, "Zn131–F139–Ga145": 89, "Zn136–F139–Ga145": 128}, "imaginary_wavenumber_per_cm": 34, "stiff_vibrations_per_cm": [1442, 1481, 2948, 3015, 3114], "bonded_neighbours_Å": {"Zn131": "F144 1.96, C146 2.01, O117 2.04", "Zn136": "O128 1.89, O120 2.02, F141 1.95, F139 1.96", "F139": "Ga145 1.94, Zn136 1.96", "Ga145": "C150 1.93, C154 1.93, C146 2.46, F139 1.94", "C146": "H148 1.09, H147 1.10, H149 1.10, Zn131 2.01, Ga145 2.46"}, "bader_charges_e": {"Zn131": 1.22, "Zn136": 1.39, "F139": -0.78, "Ga145": 1.45, "C146": -0.46}, "gap_eV": {"r²SCAN+rVV10": 1.8, "HSE06-D3(BJ)": 2.84}, "dipole_e_Å": 0.56, "other_bonds_since_the_reactants": "F122–Zn131 parted"}, {"state": "the path's end", "is": "a minimum", "energy_eV": -1.29, "lengths_Å": {"C146–Zn131": 1.94, "Ga145–F139": 1.95, "Ga145–C146": 4.3, "F139–Zn131": 4.15, "F139–Zn136": 1.9}, "stiff_vibrations_per_cm": [1436, 1454, 3019, 3100, 3120], "bonded_neighbours_Å": {"Zn131": "C146 1.94, F144 1.97, F122 2.22, O117 2.02", "Zn136": "O128 1.85, O120 2.02, F139 1.90, F107 2.24", "F139": "Zn136 1.90, Ga145 1.95", "Ga145": "C154 1.93, C150 1.93, F139 1.95, F141 1.96", "C146": "H148 1.09, H149 1.09, H147 1.09, Zn131 1.94"}, "bader_charges_e": {"Zn131": 1.11, "Zn136": 1.38, "F139": -0.77, "Ga145": 1.54, "C146": -0.34}, "gap_eV": {"r²SCAN+rVV10": 1.52, "HSE06-D3(BJ)": 2.44}, "dipole_e_Å": 0.43, "other_bonds_since_the_reactants": "F107–Zn136 and F141–Ga145 formed, and F107–Zn131 and Zn136–F141 parted"}, {"state": "the surface after the step", "is": "a minimum", "lengths_Å": {"C146–Zn131": 1.95}, "stiff_vibrations_per_cm": [1474, 1495, 2896, 3007, 3085], "bonded_neighbours_Å": {"Zn131": "C146 1.95, F144 1.96, F122 2.31, O117 1.99", "Zn136": "O128 1.89, O120 2.05, F141 1.95, F107 2.31", "C146": "H147 1.09, H149 1.10, H148 1.11, Zn131 1.95"}, "bader_charges_e": {"Zn131": 1.16, "Zn136": 1.37, "C146": -0.38}, "gap_eV": {"r²SCAN+rVV10": 1.8, "HSE06-D3(BJ)": 2.96}, "band_edges_from_the_vacuum_eV": {"r²SCAN+rVV10": {"highest_filled": -7.8, "lowest_empty": -6.0}, "HSE06-D3(BJ)": {"highest_filled": -8.64, "lowest_empty": -5.68}}, "dipole_e_Å": 0.05, "other_bonds_since_the_reactants": "F107–Zn136 formed, and F107–Zn131 parted"}, {"state": "the leaving gas", "is": "a molecule of GaC₂H₆F", "lengths_Å": {"Ga145–F139": 1.77}, "bonded_neighbours_Å": {"F139": "Ga145 1.77", "Ga145": "F139 1.77, C154 1.94, C150 1.94"}, "bader_charges_e": {"F139": -0.76, "Ga145": 1.49}, "homo_lumo_gap_eV": {"r²SCAN+rVV10": 5.88, "HSE06-D3(BJ)": 6.66}}]}, "structures": {"about": "Positions in Å of the reacting groups and the atoms that hold them, with the vacuum along +z. The minima and saddles are r²SCAN+rVV10's. The slab is periodic in its plane, so two bonded atoms may be printed a cell apart.", "the path's start": "F107 -1.10 4.73 15.95; O117 0.65 7.18 16.35; O120 -2.80 1.61 16.25; F122 1.81 4.54 16.90; O128 0.31 1.61 17.04; Zn131 0.10 5.84 17.81; Zn136 -1.39 2.22 17.57; F139 -0.67 3.86 18.37; F141 -2.39 1.12 18.81; F144 1.60 6.56 18.87; Ga145 -1.15 4.73 20.11; C146 -1.29 6.72 19.17; H147 -0.91 7.65 18.74; H148 -2.37 6.73 19.02; H149 -1.10 6.95 20.23; C150 -3.01 4.25 20.32; H151 -3.53 4.97 20.96; H152 -3.50 4.25 19.35; H153 -3.12 3.26 20.77; C154 0.48 4.49 21.14; H155 0.65 3.42 21.29; H156 1.34 4.91 20.62; H157 0.40 4.96 22.11", "the saddle": "F107 -1.13 4.61 15.97; O117 0.63 7.19 16.36; O120 -2.82 1.61 16.23; F122 1.92 4.49 16.94; O128 0.30 1.64 17.03; Zn131 -0.05 6.04 17.91; Zn136 -1.41 2.26 17.52; F139 -0.73 3.82 18.49; F141 -2.38 1.15 18.80; F144 1.52 6.63 18.91; Ga145 -1.26 4.47 20.24; C146 -1.52 6.65 19.14; H147 -1.47 7.73 18.92; H148 -2.57 6.37 19.00; H149 -1.30 6.68 20.22; C150 -3.13 4.00 20.37; H151 -3.65 4.66 21.07; H152 -3.60 4.09 19.39; H153 -3.23 2.97 20.71; C154 0.38 4.56 21.25; H155 0.72 3.54 21.47; H156 1.15 5.07 20.67; H157 0.22 5.08 22.19", "the path's end": "F107 -1.34 4.21 15.98; O117 0.71 7.24 16.29; O120 -2.92 1.57 16.22; F122 1.76 4.58 16.90; O128 0.19 1.79 17.08; Zn131 0.19 5.91 17.73; Zn136 -1.51 2.46 17.36; F139 -2.72 3.12 18.67; F141 -2.12 0.66 18.84; F144 1.53 6.77 18.89; Ga145 -2.92 1.87 20.16; C146 -1.36 5.66 18.87; H147 -1.47 6.64 19.33; H148 -2.33 5.35 18.50; H149 -1.08 4.95 19.65; C150 -4.81 1.44 20.16; H151 -5.38 2.28 20.56; H152 -5.16 1.25 19.15; H153 -5.01 0.55 20.76; C154 -1.46 2.29 21.35; H155 -1.28 1.48 22.06; H156 -0.55 2.44 20.77; H157 -1.66 3.20 21.91", "the deeper bound state": "F107 -1.35 4.20 15.88; Zn115 3.47 5.49 16.29; O117 0.60 7.25 16.35; O120 -2.90 1.56 16.18; F122 1.51 4.71 16.38; O128 0.18 1.80 17.05; Zn131 0.15 5.77 17.56; Zn132 4.56 2.96 17.61; Zn136 -1.55 2.49 17.38; F139 3.19 4.43 18.21; F141 -2.41 1.36 18.74; F144 1.60 6.62 18.85; Ga145 2.90 5.45 19.86; C146 -0.96 4.63 18.68; H147 -1.98 4.43 18.31; H148 -0.40 3.70 18.86; H149 -1.13 5.04 19.68; C150 1.80 4.23 20.89; H151 1.53 3.36 20.29; H152 2.35 3.89 21.77; H153 0.88 4.72 21.23; C154 4.38 6.65 20.15; H155 5.24 6.11 20.55; H156 4.67 7.14 19.22; H157 4.09 7.42 20.87"}, "notes_on_the_results": {"doubts": ["In the adsorbed complex, from which the barrier counts, the gas is bonded to Zn133 and F144 and not to the reacting site. In r²SCAN+rVV10 0.40 eV of that value is its move from there to the path's start.", "This path leaves the surface 0.35 eV above its lowest form, so its reaction energy, and any rise to its products, overstate what the exchange has to cost once the metal atom can move.", "In the adsorbed complex, from which the barrier counts, a ligand has all but passed to Zn133, which has moved 1.9 Å from its site and let go of O117. So the adsorption energy includes most of that transfer, and the barrier its undoing. "]}, "run_times": ["search for a molecule's low forms with the learned potential OrbMol-v2, 2 runs (10 to 13 atoms): 24 to 27 s each on 8 vCPUs (AMD EPYC).", "search for the step's paths with the learned potential PET-MAD and D3(BJ) (157 atoms): 4,457 s on 16 vCPUs (Intel Xeon).", "r²SCAN+rVV10 relaxation, with the learned potential PET-MAD choosing the steps, 17 runs (144 to 157 atoms): 44 to 336 s each on 16 vCPUs (AMD EPYC, AMD EPYC 9755, Intel Xeon).", "r²SCAN+rVV10 single point, with a search for lower electronic states, 20 runs (144 to 157 atoms): 80 to 255 s each on 16 vCPUs (AMD EPYC, AMD EPYC 9755, Intel Xeon).", "r²SCAN+rVV10 relaxation of a molecule in the DFT code, with the learned potential PET-MAD choosing the steps, 3 runs (10 to 13 atoms): 33 to 38 s each on 8 vCPUs (AMD EPYC).", "r²SCAN+rVV10 single point of a molecule in the DFT code, with a search for lower electronic states, 5 runs (10 to 13 atoms): 36 to 49 s each on 8 vCPUs (AMD EPYC).", "r²SCAN+rVV10 search for saddles and their ends in the DFT code, with the learned potential PET-MAD choosing the steps (157 atoms): 998 s on 16 vCPUs (AMD EPYC).", "rev-vdW-DF2 single point of a molecule in the DFT code, with a search for lower electronic states, 4 runs (10 to 13 atoms): 23 to 47 s each on 8 vCPUs (AMD EPYC, Intel Xeon).", "RPBE single point of a molecule in the DFT code, with a search for lower electronic states, 4 runs (10 to 13 atoms): 14 to 22 s each on 8 vCPUs (AMD EPYC, Intel Xeon).", "HSE06-D3(BJ) single point of a molecule in the DFT code, with a search for lower electronic states, 3 runs (10 to 13 atoms): 34 to 42 s each on 8 vCPUs (AMD EPYC, Intel Xeon).", "rev-vdW-DF2 single point, with a search for lower electronic states, 5 runs (144 to 157 atoms): 48 to 285 s each on 16 vCPUs (AMD EPYC, AMD EPYC 9755, Intel Xeon).", "RPBE single point, with a search for lower electronic states, 5 runs (144 to 157 atoms): 33 to 190 s each on 16 vCPUs (AMD EPYC, AMD EPYC 9755, Intel Xeon).", "HSE06-D3(BJ) single point, with a search for lower electronic states, 4 runs (144 to 157 atoms): 15 to 26 s each on one H100.", "rev-vdW-DF2 single points on 4 structures in the DFT code, with a search for lower electronic states (157 atoms): 299 s on 16 vCPUs (AMD EPYC).", "RPBE single points on 4 structures in the DFT code, with a search for lower electronic states (157 atoms): 192 s on 16 vCPUs (AMD EPYC).", "HSE06-D3(BJ) single points on 4 structures in the DFT code, with a search for lower electronic states (157 atoms): 90 s on one H200.", "r²SCAN+rVV10 force constants by finite differences in the DFT code, 6 runs (144 to 157 atoms): 812 to 2,432 s each on 16 vCPUs (AMD EPYC, AMD EPYC 9755).", "r²SCAN+rVV10 force constants by finite differences in the DFT code, 2 runs (10 to 13 atoms): 119 to 294 s each on 8 vCPUs (AMD EPYC).", "search for bound states with the learned potential PET-MAD and D3(BJ) (157 atoms): 368 s on 16 vCPUs (Intel Xeon).", "ωB97M-V single point, with a search for lower electronic states (157 atoms): 44 s on one H100.", "search for low forms with the learned potential PET-MAD and D3(BJ), 4 runs (141 to 147 atoms): 1,595 to 4,819 s each on 16 vCPUs (AMD EPYC).", "search for low forms with the learned potential PET-MAD and D3(BJ) (144 atoms): 1,918 s on 32 vCPUs (AMD EPYC).", "HSE06-D3(BJ) single point, with a search for lower electronic states (144 atoms): 15 s on one H200.", "ωB97M-V single point, with a search for lower electronic states (144 atoms): 29 s on one H200.", "r²SCAN+rVV10 relaxation of a molecule in the DFT code, with the learned potential OrbMol-v2 choosing the steps, 2 runs (10 to 13 atoms): 18 to 20 s each on 16 vCPUs (AMD EPYC).", "HSE06-D3(BJ) single point of a molecule in the DFT code, with a search for lower electronic states (13 atoms): 14 s on one H200.", "ωB97M-V single point of a molecule in the DFT code, with a search for lower electronic states, 2 runs (10 to 13 atoms): 19 to 20 s each on one H200.", "a run of the DFT code that needed more memory (10 atoms): 65 s on 8 vCPUs (AMD EPYC)."]}